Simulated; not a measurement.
{"formula": "LaSc2O4", "space_group": "Cmcm", "property": "Bader charges", "method": {"name": "r²SCAN, with Bader's analysis of the density", "program": "our DFT code", "known_error": "In our tests on over 100 crystals, our DFT code's and VASP's mean charges of an element differed by 0.01 e in the median, and by about 0.3 e at most, in perchlorates, where our DFT code's match a calculation with all the electrons."}, "notes": ["Sites are numbered by element in the order of the structure's list, and are given only where an element's atoms differ by 0.05 e or more.", "A Bader charge is not an oxidation state: in a salt it's usually smaller, and in an alloy it also counts how the atoms share the space.", "Our own script averages the atoms' charges, and gives any maximum of the density on a bond between two like atoms of a non-metal or metalloid to those atoms.", "Electrons between the atoms, as in an electride, count as an atom's unless the density has a maximum there."], "values": {"mean_charges_e": {"La": 1.89, "Sc": 1.93, "O": -1.44}, "charges_of_unlike_sites_e": {"O1": -1.49, "O2": -1.4, "O3": -1.43}, "mean_basin_volumes_Å3": {"La": 17.7, "Sc": 9.0, "O": 13.3}}, "structure": {"cell": {"a": 3.218, "b": 10.473, "c": 10.577}, "sites": [["La", "4c", 0, 0.117, 0.25], ["Sc", "8f", 0, 0.3685, 0.0666], ["O", "4a", 0, 0, 0], ["O", "4c", 0, 0.4426, 0.25], ["O", "8f", 0, 0.2678, 0.6072]], "relaxed_in": "r²SCAN", "starting_structure": "a calculated one from the Alexandria database"}, "ground_state": {"method": "r²SCAN", "program": "our DFT code", "energy_above_hull_meV_per_atom": 71, "magnetic_order": "none"}, "run_times": {"this_property": ["Our DFT code, r²SCAN single point with Bader charges (14 atoms, 576 k-points): 11 s on 16 vCPUs (AMD EPYC)."]}}